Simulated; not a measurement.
{"formula": "Y4Ir", "space_group": "I4/m", "property": "a calculation that gave no result", "of": {"calculation": "the spins' linear response", "settings": {"transition": "Néel", "functional": "r2SCAN"}}, "method": {"name": "the spins' linear response, for the crystal as relaxed in r²SCAN", "program": "dft"}, "caution": "The crystal's structure or ground state is in some doubt; see the notes after the results.", "structure": {"cell": {"a": 8.895, "c": 3.57}, "sites": [["Y", "8h", 0.2458, 0.4282, 0], ["Ir", "2a", 0, 0, 0]], "relaxed_in": "r²SCAN", "starting_structure": "a calculated one from the Alexandria database"}, "ground_state": {"method": "r²SCAN", "program": "dft", "energy_above_hull_meV_per_atom": 78, "magnetic_order": "antiferromagnetic"}, "notes_on_the_results": {"notes": ["The calculation in r²SCAN gave no ordering temperature. The response couldn't be completed, as happens where a moment dies on the finer mesh or the state is unstable, so there are no values.", "The remaining notes are on the crystal's structure and ground state.", "DFT often gives a metal weak moments that the real one lacks, so this one's may not be real."]}, "run_times": {"this_calculation": ["r²SCAN single point (10 atoms, 72 k-points, spin-polarised, light settings): 16 s on 4 vCPUs (Intel Xeon).", "r²SCAN single point with exchange couplings, stopped by an error (10 atoms, 324 k-points, spin-polarised): 2.0 min on 16 vCPUs (Intel Xeon).", "Together these used 33 vCPU-minutes."]}}